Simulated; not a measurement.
{"formula": "LiYbW2O8", "space_group": "P2/c", "property": "relaxed structure and ground state", "method": {"name": "r²SCANh", "program": "dft", "in_general": "The crystal is relaxed with density functional theory in a plane-wave PAW code, using r²SCANh, a hybrid of r²SCAN with a tenth of exact exchange, with spin. DFT starts from a learned potential's guess (PET-MAD or PET-OMat) where that lies near the starting structure, and from the starting structure too where the guess goes far. A few collinear magnetic orders are tried wherever a moment survives, and the relaxation keeps the starting symmetry unless such an order lowers it. All this is at 0 K, for perfectly ordered crystals, without zero-point energy, spin–orbit coupling, a Hubbard U or long-range dispersion forces. Here r²SCAN relaxes each crystal first and searches its magnetic orders. r²SCANh then relaxes it again on a coarser k-mesh, and its energy is corrected to the usual mesh by the change that r²SCAN shows between the two. That leaves an error of about 2 meV per atom in an insulator, and up to 20 in a metal. Where both functionals give a crystal no moments and a gap of over 0.15 eV, and r²SCAN shows that the coarser mesh displaces its structure, that is corrected in the same way."}, "notes": ["Yb's 4f electrons are in the valence. Functionals often place such levels poorly, and we haven't tested r²SCANh on them."], "structure": {"cell": {"a": 4.952, "b": 5.853, "c": 10.82, "beta": 114.71}, "sites": [["Li", "2e", 0, 0.2331, 0.25], ["Yb", "2f", 0.5, 0.8161, 0.25], ["W", "4g", 0.2654, 0.3201, 0.0159], ["O", "4g", 0.155, 0.3934, 0.5974], ["O", "4g", 0.2272, 0.127, 0.1336], ["O", "4g", 0.2822, 0.1359, 0.8881], ["O", "4g", 0.347, 0.4076, 0.3883]], "relaxed_in": "r²SCANh", "starting_structure": "a calculated one from the Materials Project", "before_relaxation": {"space_group": "P2/c", "cell": {"a": 5.073, "b": 6.027, "c": 11.146, "beta": 114.66}, "sites": [["Li", "2e", 0, 0.2273, 0.25], ["Yb", "2f", 0.5, 0.8395, 0.25], ["W", "4g", 0.2564, 0.3289, 0.0113], ["O", "4g", 0.1605, 0.3855, 0.5946], ["O", "4g", 0.2283, 0.1484, 0.1357], ["O", "4g", 0.2799, 0.1316, 0.8921], ["O", "4g", 0.3359, 0.4095, 0.3931]]}}, "values": {"volume_Å3_per_atom": 11.87, "density_g_per_cm3": 7.88, "formation_energy_eV_per_atom": -2.665, "band_gap_eV": 3.18, "least_direct_gap_eV": 3.18, "magnetic_order": "ferromagnetic", "net_spin_moment_μB_per_formula_unit": 1.0, "largest_atomic_spin_moment_μB": 0.98}, "notes_on_the_results": {"notes": ["Relaxed LiYbW₂O₈: space group P2/c, 24 atoms in the primitive cell, 11.87 Å³ per atom, 7.88 g/cm³", "Neighbours: Li has 6 O (2 at 2.02, 2 at 2.10 and 2 at 2.67 Å) [LiO₆ octahedron, uneven bonds, angles 72 to 119°; 2 more O at 3.03 Å]. Yb has 6 O (2 at 2.19, 2 at 2.20 and 2 at 2.30 Å) [YbO₆ octahedron, angles 76 to 112°; 2 more O at 3.08 Å]. W has 6 O at 1.77 to 2.25 Å [WO₆ octahedron, uneven bonds, angles 72 to 103°]. O1 has 2 W at 1.97 and 2.07 Å and 1 Yb at 2.19 Å. O2 has 1 W at 1.77 Å, 1 Li at 2.10 Å and 1 Yb at 2.30 Å. O3 has 1 W at 1.78 Å, 1 Yb at 2.20 Å and 1 Li at 2.67 Å. O4 has 2 W at 1.83 and 2.25 Å and 1 Li at 2.02 Å. The shortest W–W distance is 3.26 Å, Li–W 3.34 Å, Li–Yb 3.48 Å and Yb–W 3.61 Å.", "DFT ends in this structure both from the starting structure and from a learned potential's guess.", "Formation energy: −2.665 eV per atom, from bcc Li (space group Im-3m), fcc Yb (space group Fm-3m), bcc W (space group Im-3m) and O₂ molecules.", "Magnetism: undecided, since no other order was obtained on this structure. The results here are for the one that reached it, which is ferromagnetic, with a net moment of 1.00 μB per formula unit (μ₀M = 0.082 T). That doubt is from r²SCAN's search. The moments within atomic spheres, whose radii are about 0.4 of each atom's shortest bond and so grow with it, are Yb 0.98 μB. This order is the lowest that a search in r²SCAN found from 13 collinear starts. r²SCANh didn't give both parallel and opposed spins in states that can be compared, so no energy between orders is given.", "This order strains the crystal by up to 0.5% and shifts atoms by up to 0.02 Å, which is averaged out in the structure above.", "r²SCAN had relaxed the crystal to 11.94 Å³ per atom.", "Band gap (r²SCANh): 3.18 eV, direct, at the zone-boundary point k = (0.5, 0, −0.5). Both edges belong to the minority spin. The valence bands are as high at a point near k = (0.42, 0.04, −0.51), to within 0.01 eV. On this structure r²SCAN's gap is 0.90 eV, and direct. Here k is in the reciprocal axes of the conventional cell."]}, "run_times": {"this_calculation": ["The learned potential PET-MAD, first guess at the structure, which DFT may not use (24 atoms): 14 s on 4 vCPUs (Intel Xeon).", "r²SCAN single point, 23 runs (spin-polarised): from 26 s (24 atoms, 48 k-points, light settings) to 4.4 min (48 atoms, 72 k-points) on 16 vCPUs, summing to 28 min.", "r²SCAN single point (24 atoms, 48 k-points, light settings): 18 s on 4 vCPUs (AMD EPYC).", "r²SCAN relaxation, 6 runs (spin-polarised): from 2.5 min (48 atoms, 36 k-points, 2 steps) to 11 min (48 atoms, 40 k-points, 11 steps) on 16 vCPUs, summing to 36 min.", "r²SCAN relaxation (48 atoms, 36 k-points, spin-polarised, 9 steps): 20 min on 32 vCPUs (AMD EPYC).", "r²SCAN relaxation, with its SCF unconverged (48 atoms, 36 k-points, spin-polarised): 8.8 min on 16 vCPUs (Intel Xeon).", "r²SCANh single point, 2 runs (48 atoms, 8 k-points, spin-polarised): 11 to 24 min each on 32 vCPUs (AMD EPYC).", "r²SCANh single point (24 atoms, 30 k-points, spin-polarised): 5.4 min on 16 vCPUs (AMD EPYC).", "PBEsol+U single point (48 atoms, 6 k-points, spin-polarised): 52 s on 4 vCPUs (AMD EPYC).", "r²SCANh relaxation (48 atoms, 8 k-points, spin-polarised, 6 steps): 30 min on 32 vCPUs (AMD EPYC).", "r²SCAN single point with band energies, 2 runs (24 atoms, 144 k-points, spin-polarised): 97 s (bands at 22 k-points) and 2.0 min (bands at 197 k-points) on 16 vCPUs (AMD EPYC).", "r²SCANh single point with band energies (24 atoms, 30 k-points, bands at 5 k-points, spin-polarised): 6.8 min on 16 vCPUs (AMD EPYC).", "Together these used 69 vCPU-hours."]}}